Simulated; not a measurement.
{"formula": "Zr2MoIr", "space_group": "P4/mmm", "property": "electric field gradients and quadrupole couplings", "method": {"name": "r²SCAN", "program": "dft", "known_error": "These runs use's own PAW data, which differ from the ground state's."}, "notes": ["The gradients are for atoms at rest. Vzz is the tensor's principal value of largest size. A coupling is the size of eQVzz/h, for the isotope's tabulated quadrupole moment Q (Stone, IAEA, INDC(NDS)-0833, 2021).", "Spin–orbit coupling is left out, which can move the gradients at and beside Ir. In our tests it moved some heavy elements' by next to nothing, and Bi's in Bi₂Se₃ by over half."], "caution": "Some of these results are doubtful; see the notes after them.", "structure": {"cell": {"a": 4.663, "c": 3.309}, "sites": [["Zr", "2e", 0, 0.5, 0.5], ["Mo", "1a", 0, 0, 0], ["Ir", "1c", 0.5, 0.5, 0]], "relaxed_in": "r²SCAN", "starting_structure": "a calculated one from the Alexandria database"}, "values": {"sites": {"Zr": {"Vzz_1e21_V_per_m2": 1.67, "asymmetry": 0.74, "isotope": "91Zr", "quadrupole_coupling_size_MHz": 7.11, "highest_NQR_line_MHz": 1.96}, "Mo": {"Vzz_1e21_V_per_m2": -5.24, "asymmetry": 0.0, "isotope": "95Mo", "quadrupole_coupling_size_MHz": 2.79, "highest_NQR_line_MHz": 0.836}, "Ir": {"Vzz_1e21_V_per_m2": 26.4, "asymmetry": 0.0, "Vzz_axis": "along c", "isotope": "191Ir", "quadrupole_coupling_size_MHz": 520, "highest_NQR_line_MHz": 260}}}, "ground_state": {"method": "r²SCAN", "program": "dft", "energy_above_hull_meV_per_atom": 45, "magnetic_order": "none"}, "notes_on_the_results": {"notes": ["By Löwdin's projections in the DFT code, Ir's d orbitals hold 7.97 electrons, and dxy + dx²−y² − (dxz + dyz)/2 − dz² is 0.00, with z along the axis of Vzz. These counts move charge from anions to cations, so they compare only between sites with like neighbours, and to about 0.03 electron. A positive imbalance makes Vzz more positive, but uneven p orbitals, which aren't counted, often outweigh it.", "The gradient at Ir is less sure than the known error says.", "At Zr and Mo, a coarser mesh of k-points may change the gradient by up to a quarter, or by 0.04 × 10²¹ V/m² where it is small.", "The remaining notes are on the crystal's structure and ground state.", "Another structure of this formula, one built by analogy with a form of Hf₂MoIr, in space group Fm-3m, lies 13 meV per atom below the crystal."]}, "run_times": {"this_property": ["r²SCAN single point with electric field gradients (4 atoms, 13,872 k-points): 1.8 min on 4 vCPUs (Intel Xeon).", "r²SCAN single point with electric field gradients on a coarser k-mesh as a check (4 atoms, 5,408 k-points): 22 s on 4 vCPUs (Intel Xeon).", "r²SCAN single point (4 atoms, 2,744 k-points): 15 s on 4 vCPUs (AMD EPYC).", "Together these used 9.7 vCPU-minutes."]}}